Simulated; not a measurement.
{"formula": "Sr2ZrF8", "space_group": "I-42m", "property": "phonon spectrum", "method": {"name": "harmonic phonons by finite displacements in r²SCAN", "program": "Our DFT code for the forces and phonopy 4.13 for the interpolation, with our own scripts for the force constants and sums", "known_error": "In our tests of r²SCAN, 11 of 136 crystals with a measured structure had an imaginary mode, and in 7 crystals whose lowest mode was at 20i to 73i cm⁻¹, VASP's lay within 9 cm⁻¹ of it."}, "notes": ["The force constants are from frozen waves at 4 distinct wavevectors, on a superlattice that is at least 10 Å across.", "The LO–TO splitting is from Born charges and ε∞ found by perturbation theory in our DFT code with r²SCAN.", "The optical frequencies at Γ are without the shift of the longitudinal modes.", "The zone's boundary is listed only where a wave doubles the cell.", "The dispersion's lines are in the reciprocal axes of the conventional cell, and run from Γ up to the wave that doubles the primitive cell. A point with * is interpolated, which is least sure for the lowest branches, and can make a real mode imaginary. At ζ = 0 the longitudinal modes have their shift for that direction. A mode with * that lies below the lowest calculated one may be the interpolation's own error.", "A negative frequency is an imaginary one.", "Wavevectors q are in the reciprocal axes of the conventional cell.", "The remaining notes are on the crystal's structure and ground state.", "The gap of a halide in r²SCAN is typically 25 to 35% too narrow, by our tests."], "caution": "Some of these results are doubtful; see the notes after them.", "values": {"has_imaginary_modes": true, "most_imaginary_frequency_cm-1": -42, "most_imaginary_at": "q = (1/2, 0, 1/2)", "highest_frequency_cm-1": 596, "optical_frequencies_at_gamma_cm-1": [-31, 38, 38, 86, 112, 112, 128, 145, 145, 157, 218, 233, 233, 237, 237, 245, 248, 260, 261, 261, 302, 319, 346, 346, 367, 372, 496, 496, 506, 582], "highest_longitudinal_frequency_at_gamma_cm-1": 596, "frequencies_at_zone_boundary_cm-1": {"q = (1/2, 0, 1/2)": [-42, 54, 65, 70, 80, 85, 97, 104, 121, 132, 152, 160, 184, 197, 200, 216, 224, 241, 245, 262, 267, 278, 297, 305, 318, 348, 357, 372, 378, 494, 503, 572, 584], "q = (1/2, 1/2, 0)": [-40, 48, 60, 60, 77, 94, 106, 106, 125, 137, 139, 161, 175, 199, 199, 220, 227, 228, 235, 240, 257, 281, 304, 306, 328, 354, 362, 381, 391, 501, 502, 529, 585], "q = (0, 0, 1)": [-40, -18, -18, 86, 86, 102, 114, 114, 119, 119, 132, 150, 161, 200, 215, 218, 218, 233, 233, 269, 274, 274, 278, 333, 337, 353, 353, 371, 421, 496, 496, 542, 587]}, "dispersion_cm-1": {"(ζ, 0, 0)": {"ζ = 0": [-31, 0, 0, 0, 38, 76, 86, 112, 127, 128, 145, 155, 157, 218, 233, 234, 237, 245, 248, 253, 260, 261, 288, 302, 319, 346, 353, 367, 372, 496, 506, 582, 596], "ζ = 1/2*": [-48, 55, 71, 72, 77, 90, 96, 105, 126, 128, 140, 167, 186, 202, 204, 206, 226, 236, 247, 258, 263, 287, 290, 310, 318, 347, 359, 371, 378, 494, 504, 569, 587], "ζ = 1": [-40, -18, -18, 86, 86, 102, 114, 114, 119, 119, 132, 150, 161, 200, 215, 218, 218, 233, 233, 269, 274, 274, 278, 333, 337, 353, 353, 371, 421, 496, 496, 542, 587]}, "(ζ, ζ, 0)": {"ζ = 0": [-31, 0, 0, 0, 38, 76, 86, 112, 127, 128, 145, 155, 157, 218, 233, 234, 237, 245, 248, 253, 260, 261, 288, 302, 319, 346, 353, 367, 372, 496, 506, 582, 596], "ζ = 1/4*": [-27, 36, 44, 55, 58, 89, 92, 117, 120, 126, 153, 159, 182, 203, 206, 229, 231, 237, 242, 247, 261, 275, 294, 303, 325, 350, 358, 370, 379, 499, 500, 569, 587], "ζ = 1/2": [-40, 48, 60, 60, 77, 94, 106, 106, 125, 137, 139, 161, 175, 199, 199, 220, 227, 228, 235, 240, 257, 281, 304, 306, 328, 354, 362, 381, 391, 501, 502, 529, 585]}, "(0, 0, ζ)": {"ζ = 0": [-31, 0, 0, 0, 38, 38, 86, 112, 112, 128, 145, 145, 207, 218, 233, 233, 237, 237, 245, 260, 261, 261, 277, 302, 339, 346, 346, 372, 431, 496, 496, 545, 582], "ζ = 1/2*": [-36, -12, -12, 64, 64, 84, 94, 111, 111, 133, 134, 134, 193, 209, 225, 225, 230, 235, 235, 265, 268, 268, 279, 318, 336, 349, 349, 373, 427, 496, 496, 544, 585], "ζ = 1": [-40, -18, -18, 86, 86, 102, 114, 114, 119, 119, 132, 150, 161, 200, 215, 218, 218, 233, 233, 269, 274, 274, 278, 333, 337, 353, 353, 371, 421, 496, 496, 542, 587]}}, "density_of_states": {"bin_width_cm-1": 40, "percent_of_modes": [2, 9, 12, 9, 7, 13, 9, 8, 9, 6, 0, 0, 6, 2, 4], "percent_imaginary": 2.9}, "mean_frequency_cm-1": null, "zero_point_energy_meV_per_atom": null, "vibrational_entropy_J_per_K_mol_atoms": null, "isochoric_heat_capacity_J_per_K_mol_atoms": null}, "structure": {"cell": {"a": 5.42, "c": 11.668}, "sites": [["Sr", "4e", 0, 0, 0.3318], ["Zr", "2a", 0, 0, 0], ["F", "8i", 0.1708, 0.1708, 0.1572], ["F", "8i", 0.2473, 0.2473, 0.4493]], "relaxed_in": "r²SCAN", "starting_structure": "a calculated one, made by putting other elements into a structure from the Materials Project or the Crystallography Open Database and relaxing it with the learned potential PET-OMat"}, "ground_state": {"method": "r²SCAN", "program": "our DFT code", "energy_above_hull_meV_per_atom": 62, "magnetic_order": "none"}, "notes_on_the_results": {"notes": ["There are imaginary modes at 4 of the 4 wavevectors that were calculated. The lowest calculated mode is 42i cm⁻¹ at q = (1/2, 0, 1/2). It has 75% of its kinetic energy on F and 17% on Zr. F moves furthest. So the crystal would distort at 0 K, unless zero-point motion prevents it. Heat can make such a structure stable, which harmonic phonons can't show.", "The sums over the modes don't count as values, since they need every mode to be real. With every imaginary mode, which is 2.9% of all, taken as a real one of the same size, the sums over the zone give a mean frequency of 241 cm⁻¹, a zero-point energy of 44.8 meV per atom, and at 298 K an entropy of 29.1 and a heat capacity of 21.7 J/(K·mol of atoms). The lowest gap in the spectrum runs from 339 to 346 cm⁻¹."]}, "run_times": {"this_property": ["Our DFT code, r²SCAN single point, 47 runs: from 17 s (11 atoms, 72 k-points) to 52 s (22 atoms, 36 k-points) on 4 vCPUs (Intel Xeon), summing to 29 min.", "Our DFT code, r²SCAN DFPT permittivity and Born charges with their ground state (11 atoms, 75 k-points, further k-points of its own for the field's response): 10 s on 16 vCPUs (AMD EPYC).", "phonopy, phonon spectrum and thermal properties from given force constants (11 atoms): 9 s on 4 vCPUs (Intel Xeon).", "phonopy, phonon density of states from given force constants (11 atoms): 4 s on 4 vCPUs (Intel Xeon).", "phonopy, phonon dispersion from given force constants (11 atoms): 1 s on 4 vCPUs (Intel Xeon).", "Together these used 2.0 vCPU-hours."]}}